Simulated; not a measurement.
{"formula": "SrZnF4", "space_group": "Cmc2_1", "property": "Raman spectrum", "method": {"name": "harmonic modes at Γ, from force constants, Born charges and Raman tensors by perturbation theory in r²SCAN, with Placzek's formula for a powder's areas at 532 nm and 300 K, off resonance", "program": "The DFT code, with our own scripts for the modes, their symmetries and their areas", "known_error": "In our tests on 40 insulators, half of 110 measured Raman lines were met within 1.4%, and nine in ten within 7%; the line of largest area was the one that is measured strongest in 8 of 10 crystals (whose spectra we took from memory), and no efficiency was set against a measured one."}, "notes": ["Strongest means of largest area. Widths aren't calculated, and a narrow line may stand taller.", "Only a few kinds of bond are examined in naming a mode's motion, so it may also stretch others.", "Stability away from Γ wasn't calculated.", "The remaining notes are on the crystal's structure and ground state.", "The gap of a halide in r²SCAN is typically 25 to 35% too narrow, by our tests."], "caution": "Some of these results are doubtful; see the notes after them.", "values": {"lines_allowed_by_symmetry": 33, "strongest_line_cm-1": 273, "strongest_line_percent_of_area": 16, "strongest_line_efficiency_1e-9_per_cm_per_sr": 5.2, "total_efficiency_1e-9_per_cm_per_sr": 32, "lines": [{"frequency_cm-1": 65, "symmetry": "B2", "area_percent_of_strongest": 78, "kinetic_energy_and_motion": "Sr 49%, F 38%"}, {"frequency_cm-1": 88, "symmetry": "A1", "area_percent_of_strongest": 11, "kinetic_energy_and_motion": "Sr 82%"}, {"frequency_cm-1": 91, "symmetry": "A2", "area_percent_of_strongest": 4, "kinetic_energy_and_motion": "Sr 51%, Zn 36%"}, {"frequency_cm-1": 97, "symmetry": "B2", "area_percent_of_strongest": 8, "kinetic_energy_and_motion": "F 60%, Sr 21%, Zn 19%"}, {"frequency_cm-1": 110, "symmetry": "A1", "area_percent_of_strongest": 21, "kinetic_energy_and_motion": "F 66%, Zn 24%"}, {"frequency_cm-1": 110, "symmetry": "B1", "area_percent_of_strongest": 10, "kinetic_energy_and_motion": "Sr 41%, F 33%, Zn 27%"}, {"frequency_cm-1": 135, "symmetry": "A2", "area_percent_of_strongest": 5, "kinetic_energy_and_motion": "Zn 49%, Sr 44%"}, {"frequency_cm-1": 153, "symmetry": "A1", "area_percent_of_strongest": 72, "kinetic_energy_and_motion": "F 62%, Sr 20%, Zn 18%"}, {"frequency_cm-1": 159, "symmetry": "B2", "area_percent_of_strongest": 11, "kinetic_energy_and_motion": "F 60%, Zn 27%"}, {"frequency_cm-1": 163, "symmetry": "A1", "area_percent_of_strongest": 19, "kinetic_energy_and_motion": "F 54%, Zn 26%, Sr 19%"}, {"frequency_cm-1": 167, "symmetry": "A2", "area_percent_of_strongest": 64, "kinetic_energy_and_motion": "F 99%"}, {"frequency_cm-1": 173, "symmetry": "B2", "area_percent_of_strongest": 4, "kinetic_energy_and_motion": "Sr 55%, F 41%"}, {"frequency_cm-1": 184, "symmetry": "B1", "area_percent_of_strongest": 5, "kinetic_energy_and_motion": "F 68%, Zn 28%"}, {"frequency_cm-1": 192, "symmetry": "B2", "area_percent_of_strongest": 7, "kinetic_energy_and_motion": "F 70%, Zn 20%"}, {"frequency_cm-1": 196, "symmetry": "A1", "area_percent_of_strongest": 17, "kinetic_energy_and_motion": "F 73%, Zn 20%"}, {"frequency_cm-1": 209, "symmetry": "A1", "area_percent_of_strongest": 6, "kinetic_energy_and_motion": "F 88%"}, {"frequency_cm-1": 213, "symmetry": "A2", "area_percent_of_strongest": "<1", "kinetic_energy_and_motion": "F 100%"}, {"frequency_cm-1": 227, "symmetry": "B1", "area_percent_of_strongest": 1, "kinetic_energy_and_motion": "F 76%, Sr 17%"}, {"frequency_cm-1": 234, "symmetry": "B2", "area_percent_of_strongest": 1, "kinetic_energy_and_motion": "F 67%, Zn 30%"}, {"frequency_cm-1": 255, "symmetry": "B2", "area_percent_of_strongest": 1, "kinetic_energy_and_motion": "F 73%, Zn 22%"}, {"frequency_cm-1": 257, "symmetry": "A1", "area_percent_of_strongest": 4, "kinetic_energy_and_motion": "F 57%, Zn 27%, Sr 16%"}, {"frequency_cm-1": 265, "symmetry": "A1", "area_percent_of_strongest": 29, "kinetic_energy_and_motion": "F 73%, Zn 24%; stretches Zn–F"}, {"frequency_cm-1": 273, "symmetry": "B1", "area_percent_of_strongest": 100, "kinetic_energy_and_motion": "F 100%"}, {"frequency_cm-1": 275, "symmetry": "A2", "area_percent_of_strongest": "<1", "kinetic_energy_and_motion": "F 92%"}, {"frequency_cm-1": 313, "symmetry": "A1", "area_percent_of_strongest": 37, "kinetic_energy_and_motion": "F 99%"}, {"frequency_cm-1": 318, "symmetry": "B2", "area_percent_of_strongest": 10, "kinetic_energy_and_motion": "F 83%; stretches Zn–F"}, {"frequency_cm-1": 344, "symmetry": "B2", "area_percent_of_strongest": 6, "kinetic_energy_and_motion": "F 86%; stretches Zn–F"}, {"frequency_cm-1": 409, "symmetry": "B2", "area_percent_of_strongest": 7, "kinetic_energy_and_motion": "F 94%; stretches Zn–F"}, {"frequency_cm-1": 421, "symmetry": "A1", "area_percent_of_strongest": 63, "kinetic_energy_and_motion": "F 86%; stretches Zn–F"}, {"frequency_cm-1": 437, "symmetry": "A1", "area_percent_of_strongest": 9, "kinetic_energy_and_motion": "F 93%; stretches Zn–F"}, {"frequency_cm-1": 440, "symmetry": "A2", "area_percent_of_strongest": "<1", "kinetic_energy_and_motion": "F 89%; stretches Zn–F"}, {"frequency_cm-1": 445, "symmetry": "B1", "area_percent_of_strongest": 2, "kinetic_energy_and_motion": "F 90%; stretches Zn–F"}, {"frequency_cm-1": 482, "symmetry": "B2", "area_percent_of_strongest": 1, "kinetic_energy_and_motion": "F 95%; stretches Zn–F"}], "optical_modes_by_where_symmetry_allows_them": {"Raman": "6A2", "Raman and infrared": "11A1 + 5B1 + 11B2"}, "mean_electronic_permittivity": 2.28}, "structure": {"cell": {"a": 4.013, "b": 14.542, "c": 5.621}, "sites": [["Sr", "4a", 0, 0.1598, 0], ["Zn", "4a", 0, 0.415, 0.0525], ["F", "4a", 0, 0.0856, 0.5807], ["F", "4a", 0, 0.2966, 0.2541], ["F", "4a", 0, 0.3338, 0.7694], ["F", "4a", 0, 0.4624, 0.4048]], "relaxed_in": "r²SCAN", "starting_structure": "a calculated one from the Alexandria database"}, "ground_state": {"method": "r²SCAN", "program": "dft", "energy_above_hull_meV_per_atom": 15, "magnetic_order": "none"}, "notes_on_the_results": {"notes": ["The line at 65 cm⁻¹ is 78% as strong as the strongest, so the calculation's error could make them change places.", "In the vibration at 273 cm⁻¹, with the largest move of an atom taken as 0.1 Å, the first-order changes of length include −0.08 to +0.08 Å for Sr–F (2.45 to 2.84 Å long, and changing most at 2.52).", "For the three strongest lines, the sites with at least 15% of the kinetic energy are: F2 (50%) and F3 (50%) in the B1 line at 273 cm⁻¹; Sr (49%) and F3 (17%) in the B2 line at 65 cm⁻¹; F3 (27%), F1 (26%), Sr (20%) and Zn (18%) in the A1 line at 153 cm⁻¹. An element's sites are numbered in the structure's order.", "Polar modes are given at their transverse frequencies, with only the Raman area that is scattered within about 15 cm⁻¹ of those. Their longitudinal and oblique waves scatter at other frequencies, up to 506 cm⁻¹, and are left out of the lines, the total and the shares."]}, "run_times": {"this_property": ["r²SCAN DFPT Γ-point phonons, permittivity and Born charges with their ground state (12 atoms, 60 k-points, further k-points of its own for the field's response): 28 s on 16 vCPUs (Intel Xeon).", "r²SCAN DFPT Raman tensors and χ⁽²⁾ with their ground state (12 atoms, 48 k-points, 144-point k-mesh for the density and further k-points of its own for the field's response): 20 s on 16 vCPUs (AMD EPYC).", "Together these used 13 vCPU-minutes."]}}